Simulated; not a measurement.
{"formula": "VP2O7", "space_group": "P2_1/c", "property": "electric field gradients and quadrupole couplings", "method": {"name": "r²SCAN+U (U = 1 eV on V)", "program": "dft", "known_error": "In our tests on 74 crystals, none a known magnet or with a U, 83 quadrupole couplings lay typically 10% from the measured ones, but small ones can be far off, and in four salts with nearly degenerate d orbitals Fe's Mössbauer splittings were mostly 1.6 to 3 times too large."}, "notes": ["The gradients are for atoms at rest. Vzz is the tensor's principal value of largest size. A coupling is the size of eQVzz/h, for the isotope's tabulated quadrupole moment Q (Stone, IAEA, INDC(NDS)-0833, 2021). A site's number counts its element's sites in the structure's order.", "The gradients are those of the magnetic state, whose order, uneven filling of the orbitals or slight distortion can give a site a gradient or an asymmetry that the structure's symmetry forbids. Where it makes a site's atoms differ, the largest is given. An NQR line leaves out the hyperfine field of that order, which would split it.", "The remaining notes are on the crystal's structure and ground state.", "r²SCAN+U can choose the wrong magnetic order, or give one to a crystal that really has none.", "A U can give moments to a compound with one d electron that really has none, as it does the metal SrVO₃, and VO₂, whose ions really pair."], "caution": "The crystal's structure or ground state is in some doubt; see the notes after the results.", "structure": {"cell": {"a": 8.463, "b": 5.136, "c": 13.257, "beta": 117.74}, "sites": [["V", "4e", 0.2303, 0.2423, 0.4663], ["P", "4e", 0.1977, 0.7326, 0.6151], ["P", "4e", 0.3293, 0.7427, 0.8619], ["O", "4e", 0.0145, 0.7113, 0.1083], ["O", "4e", 0.2123, 0.0471, 0.0857], ["O", "4e", 0.2178, 0.5452, 0.3752], ["O", "4e", 0.2476, 0.5751, 0.0498], ["O", "4e", 0.2553, 0.0298, 0.3544], ["O", "4e", 0.3376, 0.7171, 0.2452], ["O", "4e", 0.4765, 0.2306, 0.0474]], "relaxed_in": "r²SCAN+U (U = 1 eV on V)", "starting_structure": "a calculated one from the Alexandria database"}, "values": {"sites": {"V": {"Vzz_1e21_V_per_m2": 6.77, "asymmetry": 0.04, "Vzz_axis": "towards a neighbouring O", "isotope": "51V", "quadrupole_coupling_size_MHz": 8.51, "highest_NQR_line_MHz": 1.82}, "P1": {"Vzz_1e21_V_per_m2": 4.13, "asymmetry": 0.64}, "P2": {"Vzz_1e21_V_per_m2": 4.14, "asymmetry": 0.75}, "O1": {"Vzz_1e21_V_per_m2": 9.53, "asymmetry": 0.12, "isotope": "17O", "quadrupole_coupling_size_MHz": 5.9, "highest_NQR_line_MHz": 1.76}, "O2": {"Vzz_1e21_V_per_m2": 9.94, "asymmetry": 0.06, "isotope": "17O", "quadrupole_coupling_size_MHz": 6.15, "highest_NQR_line_MHz": 1.85}, "O3": {"Vzz_1e21_V_per_m2": 10.2, "asymmetry": 0.35, "isotope": "17O", "quadrupole_coupling_size_MHz": 6.33, "highest_NQR_line_MHz": 1.86}, "O4": {"Vzz_1e21_V_per_m2": 10.6, "asymmetry": 0.24, "isotope": "17O", "quadrupole_coupling_size_MHz": 6.57, "highest_NQR_line_MHz": 1.95}, "O5": {"Vzz_1e21_V_per_m2": 9.3, "asymmetry": 0.25, "isotope": "17O", "quadrupole_coupling_size_MHz": 5.76, "highest_NQR_line_MHz": 1.71}, "O6": {"Vzz_1e21_V_per_m2": 13.7, "asymmetry": 0.43, "isotope": "17O", "quadrupole_coupling_size_MHz": 8.48, "highest_NQR_line_MHz": 2.46}, "O7": {"Vzz_1e21_V_per_m2": 10.1, "asymmetry": 0.03, "isotope": "17O", "quadrupole_coupling_size_MHz": 6.27, "highest_NQR_line_MHz": 1.88}}}, "ground_state": {"method": "r²SCAN+U", "program": "dft", "energy_above_hull_meV_per_atom": 0, "magnetic_order": "antiferromagnetic"}, "notes_on_the_results": {"notes": ["Among the atoms of V, Vzz lies along 2 different directions.", "By Löwdin's projections, V's d orbitals hold 3.02 electrons, and dxy + dx²−y² − (dxz + dyz)/2 − dz² is +0.61, with z along the axis of Vzz. These counts move charge from anions to cations, so they compare only between sites with like neighbours, and to about 0.03 electron. A positive imbalance makes Vzz more positive, but uneven p orbitals, which aren't counted, often outweigh it.", "The remaining notes are on the crystal's structure and ground state.", "The electrons with a U may settle in several states, and this is the lowest that a search found in this cell."]}, "run_times": {"this_property": ["r²SCAN+U single point with electric field gradients (80 atoms, 40 k-points, spin-polarised): 3.3 min on 16 vCPUs (AMD EPYC).", "r²SCAN+U single point (80 atoms, 40 k-points, spin-polarised): 13 min on 16 vCPUs (Intel Xeon).", "Together these used 4.2 vCPU-hours."]}}